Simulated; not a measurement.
{"material": "MoNi₃ on ZnO(000-1)", "family": "contacts to zinc oxide and gallium oxide", "design": {"semiconductor": "ZnO", "face": "(000-1)", "contact": "MoNi3"}, "name": "MoNi₃ on ZnO(000-1)", "semiconductor": "ZnO", "semiconductor_face": "(000-1)", "contact": "MoNi3", "contact_structure": "relaxed from COD 1522820", "contact_space_group": "Pmmn", "spin": "none, so any magnetic order is left out", "terminating_element": null, "segregated_element": null, "method": "Periodic cells of alternating semiconductor and contact, each with two interfaces and its own orientation of the contact, which takes the strain. The learned potential PET-MAD chose each cell's endings and arrangement. Our DFT code then relaxed all but the semiconductor's middle in r²SCAN (PAW, 480 eV). A barrier joins r²SCAN's Fermi level to the bulk's HSE06 band edges through the electrostatic potential in that middle, with spin–orbit coupling in the valence edge. It is the named face's, and the interface energy is the mean of that face's and the opposite one's. The interface energy is against the bulk semiconductor and the strained contact, whose strain energy is the learned potential's, at the chemical potentials given, which are in the middle of any range that is left free, and against the pure element for any added atoms. That with no reservoir has each cell at the potentials that favour it least, of those that the two crystals allow. A relaxation has settled once its forces are under 0.12 eV/Å and the next step promises under 0.03 eV, or once they are under 0.35 eV/Å and two steps have gained under 0.03 eV.", "check_against_measurements": {"summary": "This method failed its comparison with measurements on such contacts. Against published electron barriers of 28 contacts on ZnO and β-Ga₂O₃, it was 0.57 eV off (root mean square), and 0.28 eV too low on average. The difference between two contacts was 0.75 eV off, which is worse than the 0.25 eV of predicting none, as it makes barriers vary with the metal far more than measured ones do. Compounds and interface energies are unchecked. That comparison came before the search was made to favour stoichiometric faces, and a rerun of most of its cases was still worse than predicting none. The calculated gaps of ZnO and β-Ga₂O₃ are only 2.50 and 4.19 eV, against a measured 3.35 (as quoted in Allen's thesis, University of Canterbury, 2008) and 4.88 (as quoted by Mock et al., Physical Review B 96, 245205, 2017), so hole barriers are probably too low. So these values are this method's, and aren't known to be a real contact's.", "properties": {}}, "notes": ["with one cell, the barrier is that of the arrangement found, and another search could give a different one", "on this polar face the barrier is rough, as the potential's slope in the semiconductor's middle is followed in a straight line to the face", "every interface is clean and at 0 K; the search lets the outer 3 to 4 Å of each crystal mix, which for a reactive metal can take up most or all of the contact, as that may be only 11 Å thick", "the search is short and can miss the lowest arrangement, and the barriers have no image lowering or band bending", "the k-mesh is shifted to leave out the zone's centre, so states at a band's very edge aren't sampled; a negative barrier means that the Fermi level lies in the band, and its size is rough", "VASP supplied the band edges' small steps from the k-mesh to the true extrema, and the spin–orbit shift", "in choosing the cells, any more or less O than a stoichiometric face has was priced at whichever end of the semiconductor's range of chemical potentials favours it least", "the search could add or remove outer atoms, so the element that meets the contact needn't be the one that usually ends this face"], "caution": "Some of these results are doubtful; see the notes after them.", "electron_barrier_eV": 0.19, "hole_barrier_eV": 2.31, "hse06_band_gap_eV": 2.5, "interface_energy_J_per_m2": 2.01, "interface_energy_with_no_reservoir_J_per_m2": 2.01, "values_are": "means over the cells", "cells_without_a_result": 0, "barrier_standard_error_eV": 0.27, "barrier_standard_error_is": "from the 0.27 eV by which such a contact's cells usually scatter", "chemical_potentials_against_the_elements_eV": {"Zn": -1.64, "O": -1.64, "Mo": -0.11, "Ni": -0.04}, "cells": [{"contact_face": "(111)", "contact_strains_percent": [6.4, -4.0], "area_angstrom2": 36.3, "formula": "Mo10Ni30O36Zn36", "electron_barrier_eV": 0.19, "hole_barrier_eV": 2.31, "interface_energy_J_per_m2": 2.01, "rough_electron_barrier_at_the_opposite_face_eV": -0.01, "k_mesh": [6, 6, 1], "largest_force_eV_per_angstrom": 0.158, "relaxation_settled": true, "thickest_mixed_layer_angstrom": 0.0, "contact_atoms": 40, "contact_atoms_over_3.6_angstrom_from_the_semiconductors": 27, "structure_from_the_learned_potential": {"lattice_angstrom": [[6.478, 0.0, 0.0], [3.239, 5.61, 0.0], [1.066, 1.492, 36.929]], "species": ["Ni", "Mo", "Ni", "Ni", "Mo", "Ni", "Ni", "Ni", "Ni", "Mo", "Zn", "Zn", "O", "O", "O", "O", "Zn", "Zn", "Zn", "Zn", "O", "O", "O", "O", "Zn", "Zn", "Zn", "Zn", "Zn", "Zn", "O", "O", "O", "O", "Zn", "Zn", "Zn", "Zn", "O", "O", "O", "O", "Zn", "Zn", "Zn", "Zn", "O", "O", "O", "O", "Zn", "Zn", "Zn", "Zn", "O", "O", "O", "O", "Zn", "Zn", "Zn", "Zn", "O", "O", "O", "O", "Zn", "Zn", "Zn", "Zn", "O", "O", "O", "O", "Zn", "Zn", "Zn", "Zn", "O", "O", "O", "O", "Ni", "Ni", "Mo", "Ni", "Ni", "Ni", "Ni", "Mo", "Ni", "Ni", "Mo", "Ni", "Ni", "Ni", "Ni", "Mo", "Ni", "Ni", "Mo", "Ni", "Ni", "Ni", "Ni", "Mo", "Ni", "Ni", "Mo", "Ni", "Ni", "Ni"], "cartesian_positions_angstrom": [[7.119, 1.556, -15.228], [4.948, 4.771, -14.835], [4.784, 2.15, -14.686], [9.033, 5.224, -14.099], [2.485, 2.658, -13.927], [3.479, 0.261, -13.577], [6.631, 3.18, -13.274], [1.063, 0.844, -12.918], [4.247, 3.806, -12.747], [5.211, 1.353, -12.409], [6.244, 5.456, -11.192], [7.982, 2.692, -11.013], [3.04, 3.661, -9.998], [4.907, 0.978, -10.482], [1.655, 0.872, -10.078], [6.532, 3.799, -10.077], [9.902, 5.371, -10.837], [4.806, 3.04, -10.429], [1.642, 0.936, -8.14], [6.538, 3.776, -8.114], [9.709, 5.625, -7.535], [4.862, 2.814, -7.602], [1.587, 2.768, -7.443], [3.272, 0.026, -7.511], [4.867, 0.933, -8.099], [3.16, 3.733, -8.028], [0.001, 0.007, -5.523], [1.608, 2.795, -5.471], [3.245, 0.007, -5.512], [4.862, 2.812, -5.556], [4.864, 0.952, -4.929], [6.464, 3.748, -4.919], [1.62, 0.921, -4.909], [3.246, 3.742, -4.931], [4.858, 0.935, -2.929], [6.478, 3.74, -2.929], [1.619, 0.935, -2.929], [3.239, 3.74, -2.929], [0.0, 0.0, -2.296], [1.619, 2.805, -2.296], [3.239, 0.0, -2.296], [4.858, 2.805, -2.296], [0.0, 0.0, -0.316], [1.619, 2.805, -0.316], [3.239, 0.0, -0.316], [4.858, 2.805, -0.316], [4.858, 0.935, 0.316], [6.478, 3.74, 0.316], [1.619, 0.935, 0.316], [3.239, 3.74, 0.316], [4.858, 0.935, 2.296], [6.478, 3.74, 2.296], [1.619, 0.935, 2.296], [3.239, 3.74, 2.296], [0.0, 0.0, 2.929], [1.619, 2.805, 2.929], [3.239, 0.0, 2.929], [4.858, 2.805, 2.929], [0.01, 0.002, 4.905], [1.607, 2.792, 4.899], [3.232, -0.006, 4.903], [4.86, 2.804, 4.893], [4.857, 0.935, 5.523], [6.473, 3.735, 5.555], [1.625, 0.933, 5.569], [3.234, 3.732, 5.519], [3.208, 3.706, 7.469], [4.85, 0.942, 7.477], [6.472, 3.726, 7.523], [1.644, 0.943, 7.553], [3.226, 5.59, 8.078], [6.512, 5.597, 8.168], [4.832, 2.8, 8.171], [8.087, 2.816, 8.191], [3.241, 5.477, 9.997], [4.753, 2.852, 10.12], [6.546, 5.565, 10.139], [8.065, 2.816, 10.201], [1.633, 0.88, 10.442], [6.416, 3.724, 10.746], [4.934, 0.935, 10.778], [3.173, 3.738, 10.863], [1.293, 0.65, 12.253], [5.831, 3.56, 12.552], [5.43, 1.049, 12.699], [3.287, 4.123, 12.92], [3.159, 1.537, 13.405], [7.474, 4.82, 13.786], [7.281, 2.157, 14.014], [5.052, 5.221, 14.37], [4.954, 2.662, 14.575], [6.008, 0.24, 15.044], [2.607, 3.25, 15.204], [3.662, 0.787, 15.661], [6.717, 3.76, 15.883], [1.307, 1.302, 16.315], [4.351, 4.273, 16.583], [5.412, 1.87, 16.99], [8.492, 4.871, 17.164], [3.061, 2.401, 17.603], [6.146, 5.4, 17.797], [7.206, 2.976, 18.208], [0.544, 0.348, 18.441], [4.838, 3.487, 18.905], [4.65, 0.859, 19.156], [2.469, 4.062, 19.54], [2.312, 1.449, 19.729], [6.607, 4.588, 20.16], [6.446, 1.948, 20.376], [4.248, 5.167, 20.794], [4.068, 2.558, 21.024], [5.138, 0.048, 21.507]]}, "structure_relaxed_in_r2scan": {"lattice_angstrom": [[6.478, 0.0, 0.0], [3.239, 5.61, 0.0], [1.034, 1.554, 36.916]], "species": ["Ni", "Mo", "Ni", "Ni", "Mo", "Ni", "Ni", "Ni", "Ni", "Mo", "Zn", "Zn", "O", "O", "O", "O", "Zn", "Zn", "Zn", "Zn", "O", "O", "O", "O", "Zn", "Zn", "Zn", "Zn", "Zn", "Zn", "O", "O", "O", "O", "Zn", "Zn", "Zn", "Zn", "O", "O", "O", "O", "Zn", "Zn", "Zn", "Zn", "O", "O", "O", "O", "Zn", "Zn", "Zn", "Zn", "O", "O", "O", "O", "Zn", "Zn", "Zn", "Zn", "O", "O", "O", "O", "Zn", "Zn", "Zn", "Zn", "O", "O", "O", "O", "Zn", "Zn", "Zn", "Zn", "O", "O", "O", "O", "Ni", "Ni", "Mo", "Ni", "Ni", "Ni", "Ni", "Mo", "Ni", "Ni", "Mo", "Ni", "Ni", "Ni", "Ni", "Mo", "Ni", "Ni", "Mo", "Ni", "Ni", "Ni", "Ni", "Mo", "Ni", "Ni", "Mo", "Ni", "Ni", "Ni"], "cartesian_positions_angstrom": [[7.136, 1.529, -15.226], [4.983, 4.762, -14.85], [4.811, 2.137, -14.674], [9.07, 5.193, -14.076], [2.526, 2.621, -13.867], [3.505, 0.202, -13.544], [6.655, 3.148, -13.289], [1.087, 0.81, -12.912], [4.299, 3.792, -12.754], [5.189, 1.369, -12.395], [6.252, 5.481, -11.162], [7.978, 2.697, -11.034], [2.996, 3.692, -9.965], [4.917, 0.978, -10.418], [1.655, 0.881, -10.068], [6.51, 3.801, -10.084], [9.901, 5.376, -10.848], [4.756, 3.066, -10.464], [1.636, 0.937, -8.147], [6.528, 3.772, -8.139], [9.69, 5.637, -7.524], [4.854, 2.798, -7.595], [1.57, 2.768, -7.42], [3.283, 0.031, -7.514], [4.863, 0.927, -8.244], [3.149, 3.736, -8.026], [-0.006, 0.015, -5.542], [1.606, 2.798, -5.469], [3.254, 0.013, -5.54], [4.862, 2.804, -5.586], [4.863, 0.954, -4.905], [6.456, 3.751, -4.906], [1.623, 0.917, -4.896], [3.249, 3.745, -4.918], [4.858, 0.935, -2.929], [6.478, 3.74, -2.929], [1.619, 0.935, -2.929], [3.239, 3.74, -2.929], [0.0, 0.0, -2.296], [1.619, 2.805, -2.296], [3.239, 0.0, -2.296], [4.858, 2.805, -2.296], [0.0, 0.0, -0.316], [1.619, 2.805, -0.316], [3.239, 0.0, -0.316], [4.858, 2.805, -0.316], [4.858, 0.935, 0.316], [6.478, 3.74, 0.316], [1.619, 0.935, 0.316], [3.239, 3.74, 0.316], [4.858, 0.935, 2.296], [6.478, 3.74, 2.296], [1.619, 0.935, 2.296], [3.239, 3.74, 2.296], [0.0, 0.0, 2.929], [1.619, 2.805, 2.929], [3.239, 0.0, 2.929], [4.858, 2.805, 2.929], [0.009, -0.001, 4.914], [1.605, 2.789, 4.909], [3.229, -0.008, 4.912], [4.855, 2.803, 4.899], [4.855, 0.932, 5.508], [6.468, 3.731, 5.542], [1.622, 0.93, 5.563], [3.23, 3.728, 5.511], [3.198, 3.701, 7.479], [4.844, 0.935, 7.476], [6.456, 3.715, 7.526], [1.634, 0.932, 7.567], [3.214, 5.583, 8.066], [6.508, 5.586, 8.141], [4.819, 2.788, 8.158], [8.074, 2.808, 8.169], [3.222, 5.49, 10.006], [4.739, 2.831, 10.132], [6.544, 5.548, 10.13], [8.045, 2.816, 10.2], [1.631, 0.877, 10.407], [6.39, 3.708, 10.734], [4.914, 0.925, 10.788], [3.159, 3.734, 10.821], [1.321, 0.631, 12.23], [5.852, 3.58, 12.59], [5.454, 1.011, 12.728], [3.317, 4.095, 12.892], [3.175, 1.558, 13.458], [7.509, 4.818, 13.82], [7.313, 2.107, 14.024], [5.046, 5.236, 14.354], [4.988, 2.65, 14.599], [6.02, 0.254, 15.09], [2.627, 3.268, 15.194], [3.688, 0.783, 15.69], [6.725, 3.771, 15.895], [1.326, 1.321, 16.326], [4.354, 4.286, 16.584], [5.41, 1.9, 17.017], [8.499, 4.877, 17.185], [3.07, 2.429, 17.594], [6.157, 5.409, 17.802], [7.227, 2.989, 18.217], [0.544, 0.371, 18.45], [4.843, 3.516, 18.903], [4.646, 0.878, 19.174], [2.468, 4.097, 19.556], [2.321, 1.479, 19.723], [6.61, 4.616, 20.163], [6.463, 1.958, 20.388], [4.264, 5.186, 20.811], [4.074, 2.592, 21.027], [5.155, 0.075, 21.507]]}}], "notes_on_the_results": {"notes": ["at electron barriers under 0.37 eV the Fermi level is inside r²SCAN's own conduction band, whose electrons may hold the barrier up"]}, "run_times": ["structure search with the learned potential PET-MAD (112 atoms): 379 s on 16 vCPUs (Intel Xeon).", "r²SCAN relaxation in our DFT code (112 atoms): 162 s on 16 vCPUs (AMD EPYC).", "r²SCAN single point in our DFT code (112 atoms): 911 s on 16 vCPUs (AMD EPYC)."]}